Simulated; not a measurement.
{"formula": "NaSbO3", "space_group": "Pnma", "property": "elastic stiffness", "method": {"name": "r²SCAN, from the stresses under strains of about 1% with the atoms relaxed, at 0 K", "program": "dft", "known_error": "In our tests of r²SCAN on semiconductors and insulators without moments, the bulk modulus was typically 6% from the measured one (167 crystals), and the shear modulus 4%, mostly too high (57)."}, "notes": ["The constants are the independent ones, in Voigt's notation, with x along a and y in the plane of a and b.", "The first three moduli are a polycrystal's, as Hill's means of Reuss's and Voigt's bounds, and they give the sound speeds and the Debye temperature. The hydrostatic bulk modulus is a single crystal's, in the limit of zero pressure. The minimum conductivity is Cahill's estimate of what vibrations alone would carry in the same solid fully disordered, at high temperature, and isn't the crystal's.", "An elastically stable crystal can still have unstable vibrations.", "The values leave out spin–orbit coupling.", "The remaining notes are on the crystal's structure and ground state.", "A real form can lie above another if it is made at high pressure or temperature. DFT can also misrank two forms, as r²SCAN puts rutile above anatase, and hcp Co above bcc.", "The gap in r²SCAN is typically 20 to 30% too narrow, by our tests."], "caution": "The crystal's structure or ground state is in some doubt; see the notes after the results.", "structure": {"cell": {"a": 5.462, "b": 7.677, "c": 5.388}, "sites": [["Na", "4c", 0.04, 0.25, 0.4912], ["Sb", "4a", 0, 0, 0], ["O", "4c", 0.4765, 0.25, 0.5882], ["O", "8d", 0.2052, 0.5454, 0.7027]], "relaxed_in": "r²SCAN", "starting_structure": "a measured one from the Crystallography Open Database"}, "values": {"bulk_modulus_GPa": 150, "shear_modulus_GPa": 107, "young_modulus_GPa": 259, "poisson_ratio": 0.21, "elastically_stable": true, "elastic_constants_GPa": {"C11": 298, "C12": 69.6, "C13": 108, "C22": 329, "C23": 53.1, "C33": 265, "C44": 90.1, "C55": 135, "C66": 98.6}, "density_g_per_cm3": 5.67, "hydrostatic_bulk_modulus_GPa": 149, "bulk_modulus_bounds_GPa": [149, 150], "shear_modulus_bounds_GPa": [105, 109], "universal_anisotropy_index": 0.2, "bulk_over_shear_modulus": 1.4, "young_moduli_along_x_y_z_GPa": [247, 309, 224], "linear_compressibilities_along_x_y_z_per_TPa": [1.92, 2.22, 2.55], "longitudinal_sound_speed_km_per_s": 7.18, "transverse_sound_speed_km_per_s": 4.34, "mean_sound_speed_km_per_s": 4.8, "debye_temperature_K": 637, "minimum_lattice_thermal_conductivity_W_per_m_K": 1.8}, "measured": ["Measured on NaSbO3 (R-3): density 4.8 g/cm³ (powder, commercial grade, about 95% pure).", "Measured on NaSbO3 (brizziite, R-3): density 4.82 g/cm³ (specific gravity)."], "ground_state": {"method": "r²SCAN", "program": "dft", "energy_above_hull_meV_per_atom": 49, "magnetic_order": "none"}, "notes_on_the_results": {"notes": ["The remaining notes are on the crystal's structure and ground state.", "The crystal lies 49 meV per atom above another structure of this formula, a measured one (COD 9005220) in space group R-3."]}, "run_times": {"this_property": ["r²SCAN relaxation in a fixed cell for the elastic constants, 7 runs (20 atoms, 90 k-points): from 11 s (1 step) to 65 s (4 steps) on 4 vCPUs, summing to 3.5 min."]}}